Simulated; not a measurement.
{"formula": "Ca2MgIn9", "space_group": "P4/mmm", "property": "plasma frequency and Fermi velocity", "method": {"name": "r²SCAN", "program": "The DFT code and BoltzTraP2 26.3.1", "known_error": "In our tests on 28 metals, its plasma frequencies missed the measured ones by 13% in the median and were mostly too high, most of all in the magnets Fe and FeSn, at 1.7 and 2.6 times the measured."}, "notes": ["BoltzTraP2 interpolated the bands from 2940 irreducible k-points. The sums over the Fermi surface are at 300 K, without spin–orbit coupling. The plasma frequency is Drude's, unscreened. All electrons are taken to have one mean free path λ, which isn't calculated. Correlations that make electrons heavier are left out."], "structure": {"cell": {"a": 4.67, "c": 13.894}, "sites": [["Ca", "2g", 0, 0, 0.3278], ["Mg", "1a", 0, 0, 0], ["In", "1c", 0.5, 0.5, 0], ["In", "2e", 0, 0.5, 0.5], ["In", "2h", 0.5, 0.5, 0.3368], ["In", "4i", 0, 0.5, 0.1575]], "relaxed_in": "r²SCAN", "starting_structure": "a calculated one from the Alexandria database"}, "values": {"plasma_frequency_eV": 6.59, "rms_fermi_velocity_1e5_m_per_s": 9.83, "resistivity_times_mean_free_path_1e-16_ohm_m2": 11.8, "lowest_plasma_frequency_eV": 5.98, "highest_plasma_frequency_eV": 6.87, "resistivity_times_mean_free_path_along_best_axis_1e-16_ohm_m2": 11.1, "resistivity_times_mean_free_path_along_worst_axis_1e-16_ohm_m2": 13.3}, "ground_state": {"method": "r²SCAN", "program": "dft", "energy_above_hull_meV_per_atom": 25, "magnetic_order": "none"}, "notes_on_the_results": {"notes": ["The plasma frequency is 6.87 eV in the ab plane and 5.98 along c, with a root mean square of 6.59. On their own k-mesh, these sums have 0.43 states per eV and atom at the Fermi level.", "The resistivity times λ is 11.1 × 10⁻¹⁶ Ω m² in the ab plane and 13.3 along c, with a harmonic mean of 11.8."]}, "run_times": {"this_property": ["r²SCAN single point with band energies (12 atoms, 144 k-points, bands at 40 k-points): 16 s on 4 vCPUs (AMD EPYC).", "r²SCAN single point with band energies, 11 runs (12 atoms, 144 k-points): from 13 s (bands at 84 k-points) to 62 s (bands at 1,470 k-points) on 16 vCPUs (AMD EPYC), summing to 6.4 min.", "BoltzTraP2, band interpolation and Boltzmann transport, 6 runs (12 atoms): from 7 s (8 bands, 40 irreducible k-points) to 85 s (9 bands, 2,940 irreducible k-points) on 4 vCPUs (AMD EPYC), summing to 2.7 min.", "Together these used 1.9 vCPU-hours."]}}